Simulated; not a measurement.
{"formula": "AgMg(CO3)2", "space_group": "P-1", "property": "phonon spectrum", "method": {"name": "harmonic phonons by finite displacements in r²SCAN", "program": "The DFT code for the forces and phonopy 4.13 for the interpolation, with our own scripts for the force constants and sums", "known_error": "In our tests of r²SCAN on magnetic insulators, mostly with a U, the highest optical frequency at Γ, without any longitudinal shift, was typically 1% from the measured one and at worst 35% (17 crystals), and the entropy, which lacks the spins' part, up to 22% too low (4)."}, "notes": ["The force constants are from frozen waves at 8 distinct wavevectors, on a superlattice that is at least 9 Å across.", "The LO–TO splitting is from Born charges and ε∞ found by perturbation theory with PBEsol+U, on the crystal as relaxed in PBEsol+U, with a U of 5 eV on Ag, so the longitudinal modes and the highest frequency are less sure than the rest.", "The optical frequencies at Γ are without the shift of the longitudinal modes.", "The sums over the modes are given whether or not the crystal survives to each temperature, and leave out anharmonicity, thermal expansion and the spins' part.", "An instability between the calculated wavevectors could be missed, as could a weak one to a uniform strain.", "The Debye temperature is that of a Debye spectrum with the same mean frequency, and can lie far from the usual one, which rests on the sound waves.", "The dispersion's lines are in the reciprocal axes of the conventional cell, and run from Γ up to the wave that doubles the primitive cell. A point with * is interpolated, which is least sure for the lowest branches, and can make a real mode imaginary. At ζ = 0 the longitudinal modes have their shift for that direction. On a superlattice under 10 Å across, a low mode with * can be off by half or more, as one was in our test of HfVGe. Here the interpolation may well make the lowest modes too soft.", "Wavevectors q are in the reciprocal axes of the conventional cell.", "The remaining notes are on the crystal's structure and ground state.", "r²SCAN can choose the wrong magnetic order, or give one to a crystal that really has none."], "caution": "Some of these results are doubtful; see the notes after them.", "values": {"has_imaginary_modes": false, "highest_frequency_cm-1": 1564, "optical_frequencies_at_gamma_cm-1": [126, 155, 164, 191, 197, 201, 243, 260, 279, 283, 296, 321, 363, 364, 409, 698, 706, 714, 719, 839, 844, 1088, 1090, 1329, 1332, 1486, 1515], "highest_longitudinal_frequency_at_gamma_cm-1": 1557, "frequencies_at_zone_boundary_cm-1": {"q = (0, 0, 1/2)": [86, 87, 99, 102, 120, 172, 184, 211, 217, 230, 257, 273, 274, 318, 328, 373, 382, 447, 704, 708, 710, 714, 846, 852, 1089, 1090, 1329, 1332, 1496, 1510], "q = (1/2, 1/2, 1/2)": [87, 112, 127, 152, 155, 184, 205, 218, 222, 249, 265, 283, 303, 306, 332, 344, 363, 405, 688, 701, 709, 715, 841, 844, 1084, 1088, 1355, 1384, 1519, 1556], "q = (1/2, 1/2, 0)": [90, 97, 124, 142, 153, 169, 209, 221, 236, 250, 255, 273, 286, 325, 332, 348, 364, 402, 694, 696, 712, 713, 842, 843, 1084, 1087, 1334, 1413, 1542, 1544], "q = (0, 1/2, 1/2)": [90, 93, 102, 157, 161, 191, 196, 221, 231, 233, 237, 268, 311, 328, 329, 331, 371, 417, 690, 706, 706, 712, 840, 845, 1084, 1087, 1338, 1358, 1514, 1558], "q = (1/2, 0, 0)": [92, 118, 127, 141, 156, 162, 196, 197, 224, 263, 266, 279, 298, 303, 328, 340, 373, 410, 697, 702, 705, 711, 841, 844, 1082, 1092, 1341, 1449, 1496, 1544], "q = (0, 1/2, 0)": [92, 106, 111, 123, 160, 179, 210, 218, 234, 235, 242, 267, 289, 319, 340, 356, 376, 410, 695, 703, 709, 710, 841, 844, 1084, 1086, 1342, 1358, 1547, 1556], "q = (1/2, 0, 1/2)": [96, 122, 144, 148, 148, 163, 202, 216, 226, 235, 258, 274, 305, 329, 330, 337, 344, 408, 698, 700, 707, 711, 842, 844, 1086, 1088, 1368, 1420, 1518, 1526]}, "dispersion_cm-1": {"(ζ, 0, 0)": {"ζ = 0": [0, 0, 0, 129, 160, 164, 191, 197, 204, 243, 270, 279, 288, 296, 323, 364, 366, 431, 698, 706, 715, 725, 839, 844, 1088, 1091, 1332, 1439, 1486, 1515], "ζ = 1/4*": [68, 74, 108, 124, 146, 174, 186, 193, 231, 250, 251, 272, 296, 313, 333, 349, 366, 422, 702, 704, 708, 716, 840, 844, 1086, 1090, 1337, 1444, 1490, 1531], "ζ = 1/2": [92, 118, 127, 141, 156, 162, 196, 197, 224, 263, 266, 279, 298, 303, 328, 340, 373, 410, 697, 702, 705, 711, 841, 844, 1082, 1092, 1341, 1449, 1496, 1544]}, "(0, ζ, 0)": {"ζ = 0": [0, 0, 0, 134, 156, 164, 191, 197, 203, 243, 267, 279, 284, 296, 343, 364, 382, 426, 698, 706, 714, 720, 839, 844, 1088, 1090, 1332, 1340, 1515, 1556], "ζ = 1/4*": [52, 64, 92, 132, 151, 185, 192, 202, 219, 245, 255, 264, 299, 302, 341, 356, 380, 421, 695, 705, 710, 717, 840, 844, 1086, 1088, 1337, 1350, 1528, 1559], "ζ = 1/2": [92, 106, 111, 123, 160, 179, 210, 218, 234, 235, 242, 267, 289, 319, 340, 356, 376, 410, 695, 703, 709, 710, 841, 844, 1084, 1086, 1342, 1358, 1547, 1556]}, "(0, 0, ζ)": {"ζ = 0": [0, 0, 0, 132, 160, 164, 192, 197, 210, 243, 263, 279, 295, 296, 332, 364, 384, 449, 698, 706, 714, 719, 844, 850, 1088, 1093, 1329, 1332, 1490, 1515], "ζ = 1/4*": [45, 50, 80, 120, 150, 161, 182, 209, 214, 238, 259, 280, 285, 303, 330, 371, 382, 448, 700, 707, 713, 716, 845, 851, 1088, 1092, 1329, 1332, 1493, 1513], "ζ = 1/2": [86, 87, 99, 102, 120, 172, 184, 211, 217, 230, 257, 273, 274, 318, 328, 373, 382, 447, 704, 708, 710, 714, 846, 852, 1089, 1090, 1329, 1332, 1496, 1510]}}, "density_of_states": {"bin_width_cm-1": 100, "percent_of_modes": [5, 17, 20, 13, 3, 0, 4, 10, 7, 0, 7, 0, 0, 5, 2, 6]}, "mean_frequency_cm-1": 557, "mean_frequency_by_element_cm-1": {"Ag": 136, "Mg": 305, "C": 996, "O": 523}, "debye_temperature_of_the_mean_frequency_K": 1068, "widest_gap_cm-1": 235, "branch_groups": [{"branches": 18, "range_cm-1": [0, 457], "kinetic_energy_percent": {"O": 60, "Ag": 17, "Mg": 16}}, {"branches": 4, "range_cm-1": [688, 725], "kinetic_energy_percent": {"O": 91}}, {"branches": 2, "range_cm-1": [839, 852], "kinetic_energy_percent": {"C": 76, "O": 23}}, {"branches": 2, "range_cm-1": [1082, 1093], "kinetic_energy_percent": {"O": 98}}, {"branches": 2, "range_cm-1": [1328, 1452], "kinetic_energy_percent": {"C": 73, "O": 27}}, {"branches": 2, "range_cm-1": [1484, 1564], "kinetic_energy_percent": {"C": 70, "O": 30}}], "zero_point_energy_meV_per_atom": 103.6, "vibrational_free_energy_meV_per_atom": {"50 K": 103, "100 K": 102, "200 K": 94, "298 K": 81, "600 K": 9, "1000 K": -136}, "vibrational_entropy_J_per_K_mol_atoms": {"50 K": 1.0, "100 K": 4.0, "200 K": 10.7, "298 K": 16.3, "600 K": 29.0, "1000 K": 40.2}, "isochoric_heat_capacity_J_per_K_mol_atoms": {"50 K": 2.3, "100 K": 6.8, "200 K": 12.4, "298 K": 15.5, "600 K": 20.6, "1000 K": 23.0}, "isochoric_specific_heat_at_298_K_J_per_g_K": 0.616, "mean_on_site_force_constant_N_per_m": {"Ag": 160, "Mg": 149, "C": 868, "O": 398}, "rms_displacement_along_one_axis_at_298_K_Å": null, "rms_displacement_along_one_axis_at_0_K_Å": null, "rms_displacement_by_axis_at_298_K_Å": null}, "structure": {"cell": {"a": 4.727, "b": 4.796, "c": 5.708, "alpha": 88.63, "beta": 67.77, "gamma": 61.79}, "sites": [["Ag", "1a", 0, 0, 0], ["Mg", "1g", 0, 0.5, 0.5], ["C", "2i", 0.4693, 0.7799, 0.2659], ["O", "2i", 0.2317, 0.0572, 0.2528], ["O", "2i", 0.2439, 0.2466, 0.7366], ["O", "2i", 0.427, 0.5388, 0.2792]], "relaxed_in": "r²SCAN", "starting_structure": "a calculated one from the Alexandria database"}, "ground_state": {"method": "r²SCAN", "program": "dft", "energy_above_hull_meV_per_atom": 7, "magnetic_order": "antiferromagnetic"}, "notes_on_the_results": {"notes": ["No mode is imaginary at the wavevectors that were calculated. Between them the interpolation dips to 25i cm⁻¹ in a few modes, which is probably its own error. Calculated directly at q = (1/8, 1/8, −1/8), where it gave 21i, the lowest mode is 42 cm⁻¹.", "The zone's boundary is listed only where a wave doubles the cell. The softest mode there has 87% of its kinetic energy on Ag and 10% on O. Ag moves furthest.", "The displacements are unsettled and may be far off, and the sums at 50 to 200 K are less sure than the rest, since they rest on the longest waves, which the interpolation makes too soft.", "The forces are those of its calculated antiferromagnetic order at 0 K.", "The remaining notes are on the crystal's structure and ground state.", "The crystal's relaxation began in space group R-3 with 10 atoms in the primitive cell, and didn't keep that symmetry.", "Without a U, the gap in r²SCAN of a compound with moments on an open d shell can be several times too narrow."]}, "run_times": {"this_property": ["r²SCAN single point, 169 runs (spin-polarised): from 16 s (20 atoms, 320 k-points) to 4.8 min (160 atoms, 36 k-points) on 16 vCPUs, summing to 3.5 h.", "PBEsol+U single point, 4 runs (20 atoms, spin-polarised): from 8 s (24 k-points, light settings) to 15 s (48 k-points) on 4 vCPUs (AMD EPYC), summing to 45 s.", "PBEsol+U single point, 2 runs (20 atoms, 192 k-points, spin-polarised): 14 to 18 s each on 16 vCPUs (AMD EPYC).", "PBEsol+U search for the lowest filling of the orbitals, 2 runs (20 atoms, 18 k-points, spin-polarised, light settings): 10 to 13 s each on 4 vCPUs (AMD EPYC).", "PBEsol+U relaxation (20 atoms, 90 k-points, spin-polarised, 7 steps): 21 s on 16 vCPUs (AMD EPYC).", "PBEsol+U single point with band energies, 2 runs (20 atoms, 192 k-points, spin-polarised): 19 s (bands at 52 k-points) and 26 s (bands at 293 k-points) on 16 vCPUs (AMD EPYC).", "PBEsol+U DFPT permittivity and Born charges with their ground state (20 atoms, 192 k-points, further k-points of its own for the field's response, spin-polarised): 82 s on 16 vCPUs (AMD EPYC).", "phonopy, phonon spectrum and thermal properties from given force constants (10 atoms): 5 s on 4 vCPUs (AMD EPYC).", "phonopy, phonon density of states from given force constants (10 atoms): 3 s on 4 vCPUs (AMD EPYC).", "phonopy, phonon dispersion from given force constants (10 atoms): 1 s on 4 vCPUs (AMD EPYC).", "Together these used 57 vCPU-hours."]}}